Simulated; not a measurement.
{"formula": "Ce2O3", "space_group": "P-3m1", "property": "relaxed structure and ground state", "method": {"name": "PBEsol", "program": "dft", "in_general": "The crystal is relaxed with density functional theory in a plane-wave PAW code, using PBEsol, a GGA functional, with spin. DFT starts from a learned potential's guess (PET-MAD or PET-OMat) where that lies near the starting structure, and from the starting structure too where the guess goes far. A few collinear magnetic orders are tried wherever a moment survives, and the relaxation keeps the starting symmetry unless such an order lowers it. All this is at 0 K, for perfectly ordered crystals, without zero-point energy, spin–orbit coupling, a Hubbard U or long-range dispersion forces.", "caveats": ["The ground state's runs didn't search the filling of the open d or f shell, so a state of lower energy, perhaps with a gap, may have been missed.", "A structure of 1926 has it in P321. This is the accepted one, in P-3m1."]}, "notes": ["Ce's 4f electrons are in the valence. Functionals often place such levels poorly, and we haven't tested PBEsol on them."], "values": {"volume_Å3_per_atom": 14.78, "density_g_per_cm3": 7.38, "formation_energy_eV_per_atom": -3.306, "band_gap_eV": 0.0, "magnetic_order": "ferromagnetic", "net_spin_moment_μB_per_formula_unit": 2.0, "largest_atomic_spin_moment_μB": 0.78}, "structure": {"cell": {"a": 3.788, "c": 5.945}, "sites": [["Ce", "2d", "1/3", "2/3", 0.2442], ["O", "1a", 0, 0, 0], ["O", "2d", "1/3", "2/3", 0.6418]], "relaxed_in": "PBEsol", "starting_structure": "a calculated one from the Materials Project", "before_relaxation": {"space_group": "P-3m1", "cell": {"a": 3.871, "c": 5.896}, "sites": [["Ce", "2d", "1/3", "2/3", 0.2387], ["O", "1a", 0, 0, 0], ["O", "2d", "1/3", "2/3", 0.6489]]}}, "notes_on_the_results": {"notes": ["Relaxed Ce₂O₃: space group P-3m1, 5 atoms in the primitive cell, 14.78 Å³ per atom, 7.38 g/cm³", "Neighbours: Ce has 7 O (3 at 2.29, 1 at 2.36 and 3 at 2.63 Å). O1 has 6 Ce at 2.63 Å. O2 has 4 Ce (3 at 2.29 and 1 at 2.36 Å). The shortest Ce–Ce distance is 3.64 Å.", "Formation energy: −3.306 eV per atom, from fcc Ce (space group Fm-3m) and O₂ molecules.", "Magnetism: ferromagnetic, with a net moment of 2.00 μB per formula unit (μ₀M = 0.315 T). The pairs that O bridges at over 140° are Ce–O–Ce at 5.25 Å (180°). The moments within atomic spheres, whose radii are about 0.4 of each atom's shortest bond and so grow with it, are Ce 0.78, O1 −0.03 μB.", "This is the lowest state found from 14 collinear starts. On the structure relaxed from parallel spins, rougher runs with fewer k-points give the states these energies in meV per Ce, by the share of Ce–Ce pairs that are opposed: parallel, 0; none at 3.64 Å, all at 3.75 Å and none at 5.25 Å, +27; all at 3.64 Å, none at 3.75 Å and all at 5.25 Å (0.6 μB on Ce), +45; 1/3 at 3.64 Å, 1/3 at 3.75 Å and 2/3 at 5.25 Å (0.6 μB on Ce), +51. With each relaxed and with the full k-points, the best other state lies 24 meV per Ce higher. The list leaves out further states, from +54 up.", "Band gap (PBEsol): none, so it is a metal. The density of states at the Fermi level, averaged over about 0.1 eV, is 1.77 per eV per atom. Its spin polarisation is 100%, in favour of the majority spin. It is a half-metal: the minority spin has a gap of 3.68 eV, with the Fermi level 3.52 eV above the gap's lower edge."]}, "run_times": {"this_calculation": ["PBEsol single point, 19 runs: from 1 s (5 atoms, 288 k-points, light settings) to 34 s (10 atoms, 144 k-points, spin-polarised, light settings) on 4 vCPUs (AMD EPYC), summing to 4.1 min.", "PBEsol single point (10 atoms, 144 k-points, spin-polarised, light settings): 31 s on 16 vCPUs (AMD EPYC).", "PBEsol relaxation (5 atoms, 600 k-points, spin-polarised, 6 steps): 26 s on 4 vCPUs (AMD EPYC).", "PBEsol relaxation (10 atoms, 400 k-points, spin-polarised, 7 steps): 19 s on 16 vCPUs (AMD EPYC).", "PBEsol single point with band energies (5 atoms, 1,690 k-points, bands at 349 k-points, spin-polarised): 22 s on 16 vCPUs (Intel Xeon).", "PBEsol single point with band energies, 2 runs (5 atoms, 1,690 k-points, spin-polarised): 14 s (bands at 56 k-points) and 14 s (bands at 62 k-points) on 4 vCPUs (AMD EPYC).", "Together these used 39 vCPU-minutes."]}}